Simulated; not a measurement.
{"formula": "Pd14AgTe", "space_group": "Amm2", "property": "Bader charges", "method": {"name": "r²SCAN, with Bader's analysis of the density", "program": "our DFT code", "known_error": "In our tests on over 100 crystals, our DFT code's and VASP's mean charges of an element differed by 0.01 e in the median, and by about 0.3 e at most, in perchlorates, where our DFT code's match a calculation with all the electrons."}, "notes": ["Sites are numbered by element in the order of the structure's list, and are given only where an element's atoms differ by 0.05 e or more.", "A Bader charge is not an oxidation state: in a salt it's usually smaller, and in an alloy it also counts how the atoms share the space.", "Our own script averages the atoms' charges, and gives any maximum of the density on a bond between two like atoms of a non-metal or metalloid to those atoms.", "Electrons between the atoms, as in an electride, count as an atom's unless the density has a maximum there.", "The values leave out spin–orbit coupling."], "caution": "The crystal's structure or ground state is in some doubt; see the notes after the results.", "values": {"mean_charges_e": {"Pd": -0.04, "Ag": 0.15, "Te": 0.43}, "charges_of_unlike_sites_e": {"Pd1": 0.0, "Pd2": -0.03, "Pd3": -0.03, "Pd4": -0.04, "Pd5": -0.01, "Pd6": -0.09, "Pd7": -0.05}, "mean_basin_volumes_Å3": {"Pd": 15.4, "Ag": 14.6, "Te": 17.9}}, "structure": {"cell": {"a": 9.112, "b": 5.768, "c": 9.433}, "sites": [["Pd", "2a", 0, 0, 0], ["Pd", "2a", 0, 0, 0.4961], ["Pd", "4c", 0.244, 0, 0.6757], ["Pd", "4c", 0.2463, 0, 0.1807], ["Pd", "4d", 0, 0.2491, 0.7484], ["Pd", "4e", 0.5, 0.2479, 0.6169], ["Pd", "8f", 0.25, 0.2464, 0.929], ["Ag", "2b", 0.5, 0, 0.3641], ["Te", "2b", 0.5, 0, 0.8672]], "relaxed_in": "r²SCAN", "starting_structure": "a calculated one from the Alexandria database"}, "ground_state": {"method": "r²SCAN", "program": "our DFT code", "energy_above_hull_meV_per_atom": 45, "magnetic_order": "ferromagnetic", "kind_of_order_is_decided_in_this_method": false}, "notes_on_the_results": {"notes": ["The remaining notes are on the crystal's structure and ground state.", "The magnetic order is undecided, since the lowest states are too close to rank with confidence. DFT often gives a metal weak moments that the real one lacks, so this one's may not be real."]}, "run_times": {"this_property": ["Our DFT code, r²SCAN single point with Bader charges (16 atoms, 960 k-points, spin-polarised): 6.4 min on 16 vCPUs (Intel Xeon)."]}}